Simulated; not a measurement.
{"formula": "Y6IrO12", "space_group": "R-3", "property": "effective masses", "method": {"name": "r²SCAN without spin–orbit coupling or phonons, as the bare bands' conductivity masses, averaged over each edge's carriers at 300 K", "program": "The DFT code and BoltzTraP2 26.3.1"}, "notes": ["A carrier's mass is the harmonic mean over directions.", "The distance to the next band is the least at one k-point, among the states within 0.1 eV of the edge.", "The masses are averaged over magnetic domains.", "Spin–orbit coupling on its heavy atoms can change the masses markedly.", "The moments are held in their order, which a real crystal may have lost at 300 K. Another order, even of nearly the same energy, can halve or double a heavy mass.", "The remaining notes are on the crystal's structure and ground state.", "With spin–orbit coupling a gap in r²SCAN is usually too narrow, so it needn't be nearer the real one than the gap without.", "The magnetic orders were compared without spin–orbit coupling, which is strong on Ir, and can change which is lowest.", "r²SCAN can choose the wrong magnetic order, or give one to a crystal that really has none."], "caution": "Some of these results are doubtful; see the notes after them.", "values": {"electron_mass_mₑ": 29, "electron_masses_by_direction_mₑ": {"in the ab plane": 26, "along c": 39}, "electron_density_of_states_mass_mₑ": 14, "effective_density_of_conduction_states_at_300_K_per_cm3": 1.3e+21, "distance_to_the_next_conduction_band_of_its_spin_eV": 0.01, "hole_mass_mₑ": 5.1, "hole_masses_by_direction_mₑ": {"in the ab plane": 4.5, "along c": 6.5}, "hole_density_of_states_mass_mₑ": 4.7, "effective_density_of_valence_states_at_300_K_per_cm3": 2.6e+20, "distance_to_the_next_valence_band_of_its_spin_eV": 0.03}, "structure": {"cell": {"a": 9.756, "c": 9.324}, "sites": [["Y", "18f", 0.0427, 0.2547, 0.6443], ["Ir", "3a", 0, 0, 0], ["O", "18f", 0.0325, 0.2241, 0.401], ["O", "18f", 0.0413, 0.1859, 0.8892]], "relaxed_in": "r²SCAN", "starting_structure": "a calculated one from the Alexandria database"}, "ground_state": {"method": "r²SCAN", "program": "dft", "energy_above_hull_meV_per_atom": 0, "magnetic_order": "antiferromagnetic"}, "notes_on_the_results": {"notes": ["The gap of these bands, 1.07 eV, is well under HSE06's, 2.20, so their edges may be other states than the real ones, or have other shapes.", "The magnetic cell is twice as large as the crystal's primitive cell. That folds the bands, so the next band can be the same one, brought from another wavevector.", "The remaining notes are on the crystal's structure and ground state.", "The ground state's band edges weren't searched for again with spin–orbit coupling, so its gap with that may be too wide.", "Without a U, the gap in r²SCAN of a compound with moments on an open d shell can be several times too narrow."], "on_the_method": {"known_error": "We have no test on magnets or on bands as narrow as its electrons' and holes', whose masses depend strongly on the functional, and whose real carriers often hop as small polarons."}}, "run_times": {"this_property": ["r²SCAN single point with band energies, 6 runs (38 atoms, 80 k-points, spin-polarised): from 47 s (bands at 71 k-points) to 3.5 min (bands at 160 k-points) on 16 vCPUs (AMD EPYC), summing to 10 min.", "BoltzTraP2, band interpolation and Boltzmann transport (38 atoms, 20 bands, 307 irreducible k-points): 7 s on 4 vCPUs (AMD EPYC).", "Together these used 2.8 vCPU-hours."]}}